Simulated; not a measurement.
{"formula": "CoF2", "space_group": "P4_2/mnm", "property": "a structure, formation energy and energy above competing phases from up to four learned potentials", "method": {"name": "a look by learned potentials, starting from the crystal as relaxed in r²SCAN+U (U = 2.3 eV on Co)", "program": "UPET 0.3.1; MACE 0.3.16; ASE 3.30", "run_in": "the learned potential PET-OMATPES", "as_run": ["Learned potentials relaxed the crystal again, with its symmetry kept, so the structure and all values here come from their relaxations and not from DFT's. They give no moments and no gap. This is PET-OMATPES's structure."], "in_general": "Up to four learned potentials, and not DFT, relax the crystal, its elements and its likeliest competing phases: PET-MAD 1.6 and PET-OMATPES, which learned r²SCAN, and PET-OMat and MACE-MPA-0, which learned PBE. The first that suits it gives the values. None has dispersion or tells magnetic orders apart. For nine in ten dense, nonmagnetic crystals, volume was within 1% of r²SCAN's, and energy above competing phases within 25 meV per atom. ASE relaxes each structure, and our own scripts compare their energies. A gas is taken as a solid, with a fixed correction to r²SCAN's gas in the potentials that learned that functional."}, "notes": ["potential | learned from | space group | volume (Å³ per atom) | formation energy (eV per atom) | height above the lowest mixture (meV per atom) | height above the formula's lowest other listed structure (meV per atom)", "PET-OMATPES learned plain r²SCAN, with no Hubbard U and no fitted references, so its energies aren't on the scale of a ground state in r²SCAN+U.", "Fixed settings of the potentials' relaxations of a crystal and its competing phases, unless a run says otherwise: BFGS moves the atoms and the cell together, in steps of up to 0.15 Å, until the forces are under 0.003 eV/Å or ten energies in a row lie within 0.04 meV per atom. It stops after 300 steps, or fewer in a cell of over 20 atoms, and has then settled only if its energy moved by under 2 meV per atom in the last fifth of those steps."], "caution": "Some of these results are doubtful; see the notes after them.", "structure": {"cell": {"a": 4.689, "c": 3.189}, "sites": [["Co", "2a", 0, 0, 0], ["F", "4f", 0.3042, 0.3042, 0]], "relaxed_in": "r²SCAN+U (U = 2.3 eV on Co)", "starting_structure": "a measured one from the Crystallography Open Database"}, "values": {"volume_in_a_learned_potential_at_its_own_relaxed_structure_in_Å³_per_atom": 11.46, "formation_energy_in_a_learned_potential_at_its_own_relaxed_structures_in_eV_per_atom": -2.249, "energy_above_competing_phases_in_a_learned_potential_at_its_own_relaxed_structures_in_meV_per_atom": -237}, "notes_on_the_results": {"notes": ["Learned potentials relaxed the crystal again, with its symmetry kept, so the structure and all values here come from their relaxations and not from DFT's. They give no moments and no gap. This is PET-OMATPES's structure.", "Relaxed CoF₂: space group P4_2/mnm, 6 atoms in the primitive cell, 11.46 Å³ per atom, 4.68 g/cm³", "{\"group\": \"P4_2/mnm\", \"cell\": {\"a\": 4.639, \"c\": 3.194}, \"sites\": [[\"Co\", \"2a\", 0, 0, 0], [\"F\", \"4f\", 0.3046, 0.3046, 0]]}", "Neighbours: Co has 6 F (2 at 2.00 and 4 at 2.05 Å) [CoF₆ octahedron, angles 78 to 102°]. F has 3 Co (1 at 2.00 and 2 at 2.05 Å). The shortest Co–Co distance is 3.19 Å.", "PET-OMATPES | r²SCAN | P4_2/mnm | 11.46 | −2.249 | −237 | −10", "PET-OMat | PBE | P4_2/mnm | 12.11 | not given | not given | −12", "MACE-MPA-0 | PBE | P4_2/mnm | 12.44 | not given | not given | −26", "Each potential's energies are on its own scale. It relaxed the elements too, and the listed phases that were likeliest to compete: one compound of another formula and 2 other structures of this formula. In PET-OMATPES the energy above these competing phases is −237 meV per atom, which is the height above the mixture.", "PET-MAD is left out, since it learned from calculations without spin. PET-OMat and MACE-MPA-0 learned the oxides and fluorides of Co with a Hubbard U and the metal without, so those energies can't be compared. Given the above, the following numbers count as no result, and can be far off. PET-MAD gave a volume of 10.40 Å³ per atom, a formation energy of −1.891 eV per atom, a height of 13 meV per atom above the lowest mixture and a height of −14 meV per atom above the formula's lowest other listed structure. PET-OMat gave a formation energy of −1.500 eV per atom and a height of −223 meV per atom above the lowest mixture. MACE-MPA-0 gave a formation energy of −1.426 eV per atom and a height of −157 meV per atom above the lowest mixture.", "In each potential, the lowest mixture is 93% Co₂F₅ (from OQMD, space group Fdd2) and 7% elemental Co (space group P6_3/mmc), by atoms. In each potential, the formula's lowest other listed structure is CoF₂ (structure by analogy, space group Pbcn).", "Relaxing the crystal took 9 steps in PET-OMATPES (from PET-OMat's result), 10 steps in PET-OMat and 11 steps in MACE-MPA-0."]}, "run_times": {"this_calculation": ["The learned potentials MACE-MPA-0, PET-MAD, PET-OMat and PET-OMATPES, relaxation in each, 8 runs: from 15 s (2 atoms) to 58 s (14 atoms) on 4 vCPUs (AMD EPYC), summing to 4.7 min."]}}